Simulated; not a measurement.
{"formula": "In4BiTe2", "space_group": "C2/m", "property": "Bader charges", "method": {"name": "r²SCAN+rVV10, with Bader's analysis of the density", "program": "our DFT code", "known_error": "In our tests on over 100 crystals, our DFT code's and VASP's mean charges of an element differed by 0.01 e in the median, and by about 0.3 e at most, in perchlorates, where our DFT code's match a calculation with all the electrons."}, "notes": ["A Bader charge is not an oxidation state: in a salt it's usually smaller, and in an alloy it also counts how the atoms share the space.", "Our own script averages the atoms' charges, and gives any maximum of the density on a bond between two like atoms of a non-metal or metalloid to those atoms.", "Electrons between the atoms, as in an electride, count as an atom's unless the density has a maximum there.", "The values leave out spin–orbit coupling."], "values": {"mean_charges_e": {"In": 0.45, "Bi": -0.43, "Te": -0.68}, "mean_basin_volumes_Å3": {"In": 28.1, "Bi": 37.7, "Te": 39.3}}, "structure": {"cell": {"a": 16.493, "b": 4.419, "c": 6.954, "beta": 115.64}, "sites": [["In", "4i", 0.0809, 0, 0.4784], ["In", "4i", 0.3535, 0, 0.9328], ["Bi", "2a", 0, 0, 0], ["Te", "4i", 0.2993, 0, 0.3112]], "relaxed_in": "r²SCAN+rVV10", "starting_structure": "a calculated one from the Alexandria database"}, "ground_state": {"method": "r²SCAN+rVV10", "program": "our DFT code", "energy_above_hull_meV_per_atom": 105, "magnetic_order": "none"}, "run_times": {"this_property": ["Our DFT code, r²SCAN+rVV10 single point with Bader charges (7 atoms, 384 k-points): 15 s on 16 vCPUs (AMD EPYC)."]}}